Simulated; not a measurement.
{"formula": "BaLa2TiO5", "space_group": "Immm", "property": "orbital make-up of the electronic states", "method": {"name": "r²SCAN+U (U = 1.4 eV on Ti), with Löwdin's projections of the states", "program": "our DFT code", "known_error": "In our tests on eleven compounds of Cr to Ni, VASP's U, which acts on other orbitals than our DFT code's, gave the d states 1 to 9 points more of the valence edge, in one made the lowest empty state another band's, and moved the d states' centre up by up to 0.4 eV and the anion's p down by up to 0.6 in the five where those were compared, while another choice of orbitals often changes a share by 10 to 60% of itself."}, "notes": ["Our DFT code projects the states on free atoms' orbitals, made orthogonal by Löwdin's method, and our own script averages over energy, so counts and shares are approximate.", "A shell's centre is the mean energy of the middle 80% of its filled states, over all its element's atoms, and its marks are the means around their 10% and 90% points. Its count includes its share of the bonds, so a formally empty shell has one too.", "What a shell has below the lowest energy that is counted, as in the 2s bands of N, O and F, is left out, so its count can be short.", "Energies are from the Fermi level, and states are counted down to −12 eV, or −17 for Ba 5p. A shell may have gaps between its marks, so its centre is a mean and needn't be a level. Weight in a distant band can pull a mark far out, and the centre too.", "The U lowers the filled states of the shell that it acts on and raises the empty ones, so these figures depend on its size.", "Densities of states are of both spins, and are converged to about 5%, except beside narrow peaks and in dips. Those at the Fermi level are averaged over about 0.1 eV, so beside a steep edge they take in its tail.", "The rest of the states lies in shells that aren't named, such as most elements' outer s, or in no orbital, as between the atoms. Most metals' empty p shells aren't projected on, so their neighbours' counts and shares take in part of that weight.", "The empty d shell of Ba is projected on for the shares, and not for the counts.", "The d shells of Ba and La are wide enough to take in part of the neighbours' states, so their weight in the filled states and at the Fermi level can be too high.", "The f shell of La is empty in the free atom, so its count is mixed in from other states, and its weight in the filled states and at the Fermi level depends much on the projection.", "These states are calculated without spin–orbit coupling, which would split Ba 5p.", "The remaining notes are on the crystal's structure and ground state.", "r²SCAN+U can choose the wrong magnetic order, or give one to a crystal that really has none.", "A U can give moments to a compound with one d electron that really has none, as it does the metal SrVO₃, and VO₂, whose ions really pair."], "caution": "The crystal's structure or ground state is in some doubt; see the notes after the results.", "structure": {"cell": {"a": 4.016, "b": 6.085, "c": 11.538}, "sites": [["Ba", "2a", 0, 0, 0], ["La", "4j", 0.5, 0, 0.2878], ["Ti", "2c", 0.5, 0.5, 0], ["O", "2d", 0.5, 0, 0.5], ["O", "8l", 0, 0.2321, 0.3679]], "relaxed_in": "r²SCAN+U (U = 1.4 eV on Ti)", "starting_structure": "a calculated one from the Open Quantum Materials Database"}, "values": {"filled_shells": {"Ba 5p": {"electrons_per_atom": 5.9, "centre_eV": -14.38, "lower_mark_eV": -14.5, "upper_mark_eV": -14.0}, "La 5d": {"electrons_per_atom": 1.4, "centre_eV": -4.83, "lower_mark_eV": -6.5, "upper_mark_eV": -0.5}, "La 4f": {"electrons_per_atom": 0.2, "centre_eV": -3.99, "lower_mark_eV": -6.0, "upper_mark_eV": -0.5}, "Ti 3d": {"electrons_per_atom": 2.1, "centre_eV": -4.19, "lower_mark_eV": -6.6, "upper_mark_eV": -0.8}, "O 2p": {"electrons_per_atom": 4.9, "centre_eV": -5.16, "lower_mark_eV": -6.4, "upper_mark_eV": -4.1}}, "states_at_the_fermi_level_per_eV_per_atom": 0.031, "mean_states_per_eV_per_atom_in_ranges_from_the_fermi_level": {"−1.5 to 0 eV": 0.15, "−0.3 to 0 eV": 0.11, "0 to 0.3 eV": 0.094, "0 to 1.5 eV": 0.4}, "shares_at_the_fermi_level_percent": {"La 5d": 32, "Ba 5d": 28, "Ti 3d": 11, "La 4f": 9, "O 2p": 8, "the rest": 12}, "states_at_the_fermi_level_per_eV_per_atom_of_its_element": {"Ba 5d": 0.079, "La 5d": 0.046, "La 4f": 0.013, "Ti 3d": 0.03, "O 2p": 0.004}}, "ground_state": {"method": "r²SCAN+U", "program": "our DFT code", "energy_above_hull_meV_per_atom": 42, "magnetic_order": "antiferromagnetic"}, "notes_on_the_results": {"notes": ["Within 1.5 eV of the Fermi level the density of states, per eV and atom and averaged over about 0.1 eV, is highest (0.67) at the upper end of that range. Unaveraged, it is under 0.002, as in a gap or a very light band, from about −3.82 to −1.02 eV.", "The remaining notes are on the crystal's structure and ground state.", "The lowest calculated mixture of competing phases rests on the fitted energy of Ti, with which that metal's compounds are usually off by 0.1 eV for each of its atoms, and seldom by over 0.3. Alloys and other metal-rich compounds of Ti are left out in r²SCAN+U, and one of them might lower the mixture.", "The electrons with a U may settle in several states, and this is the lowest that a search found in this cell.", "The crystal comes out as a metal with its U, which suits insulators: a U favours moments, and an order of charges or orbitals that would open a gap can be missed."]}, "run_times": {"this_property": ["Our DFT code, r²SCAN+U single point with density of states, 2 runs (18 atoms, 6×6×6 k-mesh, 1,440-point k-mesh for the density of states, spin-polarised): 97 s to 1.7 min each on 16 vCPUs (AMD EPYC).", "Of these, the runs added for the analysis of the shells (methods run: r²SCAN+U) used 26 vCPU-minutes.", "Of these, the runs added for the analysis of the Fermi level (methods run: r²SCAN+U) used 27 vCPU-minutes.", "A calculation may also rest on runs that weren't added for it."]}}